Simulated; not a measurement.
{"formula": "BiVO4", "space_group": "Cmcm", "property": "dielectric response", "method": {"name": "r²SCAN perturbation theory, at 0 K", "program": "dft", "known_error": "In our tests of r²SCAN on salts of Pb or Bi, without spin–orbit coupling, no electronic permittivity under 10 was compared with a measurement."}, "notes": ["The indices and the reflectance, at normal incidence, hold well below the gap and above the vibrations, and the polarisability is by Clausius and Mossotti's relation. A single permittivity is a mean over directions, and the single index and the reflectance follow from the mean electronic permittivity. The principal indices are listed lowest first, and the birefringence is their spread.", "Tensors have x along a and y in the plane of a and b, and a Born tensor is that of the atom at its site's listed position, with a row for each direction of the field. An element's sites are numbered in the structure's order.", "The listed frequencies are harmonic, at Γ and transverse, with each degenerate set given once, and a negative one is imaginary. Stability away from Γ wasn't calculated.", "The remaining notes are on the crystal's structure and ground state.", "With spin–orbit coupling a gap in r²SCAN is usually too narrow, so it needn't be nearer the real one than the gap without."], "values": {"static_permittivity": null, "electronic_permittivity": 4.8, "ionic_permittivity": null, "refractive_index": 2.19, "principal_refractive_indices": [2.163, 2.192, 2.22], "birefringence": 0.057, "reflectance_below_the_gap": 0.139, "electronic_polarisability_Å3_per_formula_unit": 12.8, "static_permittivity_tensor": null, "electronic_permittivity_tensor": [[4.93, 0, 0], [0, 4.68, 0], [0, 0, 4.8]], "born_charges_e": [{"site": "Bi", "mean": 5.14, "tensor": [[4.37, 0, 0], [0, 5.16, -1.12], [0, 1.43, 5.9]]}, {"site": "V", "mean": 4.33, "tensor": [[5.28, 0, 0], [0, 4.18, 0], [0, 0, 3.54]]}, {"site": "O1", "mean": -1.98, "tensor": [[-0.52, 0, 0], [0, -3.07, -1.73], [0, -2.11, -2.35]]}, {"site": "O2", "mean": -2.76, "tensor": [[-4.31, -1.8, 0], [-2.08, -1.59, 0], [0, 0, -2.38]]}], "infrared_active_frequencies_cm-1": [17, 62, 66, 123, 133, 180, 181, 277, 311, 333, 352, 640, 694, 779, 868], "permittivity_that_each_adds": null, "other_optical_frequencies_cm-1": [-153, 63, 112, 127, 177, 194, 230, 293, 332, 333, 364, 378, 386, 430, 699, 770, 888, 911], "highest_polar_longitudinal_frequency_cm-1": 943}, "measured": ["Measured on BiVO4 (monoclinic scheelite (clinobisvanite), C2/c): highest zone-centre phonon 826 cm⁻¹ (powder, Raman spectroscopy).", "Measured on BiVO4 (monoclinic fergusonite-type (scheelite-derived), C2/c): highest zone-centre phonon 830 cm⁻¹ (single crystal, 300 K, Raman spectroscopy).", "Measured on BiVO4 (phase not stated): refractive index 2.45 (at 670 nm, mean index).", "Measured on BiVO4 (phase not stated): refractive index 2.45 (single crystal, at 670 nm, mean refractive index)."], "structure": {"cell": {"a": 5.887, "b": 8.804, "c": 7.422}, "sites": [["Bi", "4a", 0, 0, 0], ["V", "4c", 0, 0.3647, 0.25], ["O", "8f", 0, 0.2579, 0.0636], ["O", "8g", 0.2492, 0.4749, 0.25]], "relaxed_in": "r²SCAN", "starting_structure": "a calculated one from the Alexandria database"}, "ground_state": {"method": "r²SCAN", "program": "dft", "energy_above_hull_meV_per_atom": 55, "magnetic_order": "none"}, "notes_on_the_results": {"notes": ["The static permittivity is too unsure to count as a result. A vibration at Γ is imaginary, at 153i cm⁻¹, so in r²SCAN the crystal would distort, unless zero-point motion or heat holds it. The ions' response holds only at a minimum. Moving the atoms along the vibration at 153i cm⁻¹ would lower the space group to C222_1. As calculated, the static permittivity would be 18.0 along a, 21.3 along b and 921 along c, with a mean of 320.", "The lowest optical vibration's kinetic energy is 100% O, and the highest one's 68% O and 32% V.", "By site, the lowest vibration's kinetic energy is 55% O2 and 45% O1.", "The structure's symmetry forbids piezoelectricity.", "The remaining notes are on the crystal's structure and ground state.", "The crystal lies 55 meV per atom above another structure of this formula, one from the Materials Project in space group I4_1/a.", "Without spin–orbit coupling, a wide gap in r²SCAN of an oxide of Bi is typically within about 10% of the measured edge of absorption."]}, "run_times": {"this_property": ["r²SCAN DFPT Γ-point phonons, permittivity and Born charges with their ground state (12 atoms, 96 k-points, further k-points of its own for the field's response): 30 s on 16 vCPUs (AMD EPYC)."]}}